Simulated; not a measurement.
{"formula": "Ca2CdAsP", "space_group": "Cmc2_1", "property": "spin–orbit splittings at the band edges", "method": {"name": "r²SCAN with spin–orbit coupling", "program": "dft", "known_error": "In our tests on 11 semiconductors with no atom heavier than tellurium, r²SCAN's split-off energies were typically 5% under the measured ones (in Carrier and Wei, arXiv:cond-mat/0403409), while its gaps are usually too narrow, and its spin splittings have had only one test against measurement (Sakano et al., arXiv:1205.3005)."}, "notes": ["The bands, and so the gap, were made self-consistent with spin–orbit coupling, with no atom moved.", "The remaining notes are on the crystal's structure and ground state.", "The gap in r²SCAN+rVV10 is typically 20 to 30% too narrow, by our tests."], "values": {"r²SCAN_gap_without_the_coupling_eV": 1.58, "r²SCAN_gap_with_the_coupling_eV": 1.56, "valence_top_at": "Γ", "conduction_bottom_at": "Γ", "valence_split_off_energy_eV": 0.13, "valence_spin_splitting_meV": 0, "valence_spin_splitting_coefficient_α_eV_Å": 0.12, "conduction_spin_splitting_meV": 0, "conduction_spin_splitting_coefficient_α_eV_Å": 0.06}, "structure": {"cell": {"a": 4.227, "b": 16.02, "c": 7.188}, "sites": [["Ca", "4a", 0, 0.0369, 0], ["Ca", "4a", 0, 0.2047, 0.3569], ["Cd", "4a", 0, 0.4009, 0.1644], ["As", "4a", 0, 0.4342, 0.7902], ["P", "4a", 0, 0.1797, 0.763]], "relaxed_in": "r²SCAN+rVV10", "starting_structure": "a calculated one, made by putting other elements into a structure from the Materials Project or the Crystallography Open Database and relaxing it with the learned potential PET-OMat"}, "ground_state": {"method": "r²SCAN+rVV10", "program": "dft", "energy_above_hull_meV_per_atom": 0, "magnetic_order": "none"}, "notes_on_the_results": {"notes": ["Without the coupling, the valence edge at Γ has three levels within 174 meV. With it, the second pair of levels there lies 128 meV lower than the first, and the third 241 meV lower. That fits one threefold level which the crystal field has split, with a split-off energy of 135 meV, though the levels' orbitals weren't examined.", "Without the coupling, the conduction edge isn't a threefold level that lies clear of the other bands, so it gets no split-off energy.", "Spins at the valence edge: the band's two branches lie within 1 meV of each other. Near Γ they part by 2αk, with a linear coefficient α of 0.12 eV Å along [1 0 0], 0.05 along [0 1 0], and next to nothing at right angles to both. The spins turn the opposite way to k as k goes round the point, in Dresselhaus's pattern. Their component along any one axis makes up at most 85% of their squared length, with each direction of k weighted by its splitting squared. Rashba's pattern makes up 15% of the spins' squared length, with the same weights.", "Spins at the conduction edge: the band's two branches lie within 1 meV of each other. Near Γ they part by 2αk, with a linear coefficient α of 0.06 eV Å along [0 1 0], under 0.05 along [1 0 0], and next to nothing at right angles to both. The spins keep mostly to one axis, along [1 0 0]. Their component along it makes up 90% of their squared length, with each direction of k weighted by its splitting squared. Rashba's pattern makes up 80% of the spins' squared length, with the same weights."]}, "run_times": {"this_property": ["r²SCAN single point, 2 runs (10 atoms): 11 s (48 k-points) and 30 s (162 k-points) on 4 vCPUs (Intel Xeon).", "r²SCAN single point with band energies, 2 runs (10 atoms, 48 k-points): 17 s (bands at 8 k-points) and 36 s (bands at 66 k-points) on 4 vCPUs (Intel Xeon).", "r²SCAN+SOC single point with band energies (10 atoms, 48 k-points, with a search for the band edges over many further k-points): 47 s on 16 vCPUs (Intel Xeon).", "Together these used 19 vCPU-minutes."]}}